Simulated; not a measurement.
{"formula": "Sr2Au3Ga6", "space_group": "P-62m", "property": "plasma frequency and Fermi velocity", "method": {"name": "r²SCAN", "program": "The DFT code and BoltzTraP2 26.3.1", "known_error": "In our tests on 28 metals, its plasma frequencies missed the measured ones by 13% in the median and were mostly too high, most of all in the magnets Fe and FeSn, at 1.7 and 2.6 times the measured."}, "notes": ["BoltzTraP2 interpolated the bands from 528 irreducible k-points. The sums over the Fermi surface are at 300 K, without spin–orbit coupling. The plasma frequency is Drude's, unscreened. All electrons are taken to have one mean free path λ, which isn't calculated. Correlations that make electrons heavier are left out."], "values": {"plasma_frequency_eV": 3.91, "rms_fermi_velocity_1e5_m_per_s": 5.77, "resistivity_times_mean_free_path_1e-16_ohm_m2": 20.1, "lowest_plasma_frequency_eV": 3.46, "highest_plasma_frequency_eV": 4.68, "resistivity_times_mean_free_path_along_best_axis_1e-16_ohm_m2": 13.0, "resistivity_times_mean_free_path_along_worst_axis_1e-16_ohm_m2": 27.7}, "structure": {"cell": {"a": 7.919, "c": 4.321}, "sites": [["Sr", "2c", "1/3", "2/3", 0], ["Au", "3g", 0.3665, 0, 0.5], ["Ga", "3f", 0.1871, 0, 0], ["Ga", "3g", 0.694, 0, 0.5]], "relaxed_in": "r²SCAN", "starting_structure": "a calculated one from the Alexandria database"}, "ground_state": {"method": "r²SCAN", "program": "dft", "energy_above_hull_meV_per_atom": 33, "magnetic_order": "none"}, "notes_on_the_results": {"notes": ["The plasma frequency is 3.46 eV in the ab plane and 4.68 along c, with a root mean square of 3.91. On their own k-mesh, these sums have 0.38 states per eV and atom at the Fermi level.", "The resistivity times λ is 27.7 × 10⁻¹⁶ Ω m² in the ab plane and 13.0 along c, with a harmonic mean of 20.1."]}, "run_times": {"this_property": ["r²SCAN single point with band energies (11 atoms, 225 k-points, bands at 42 k-points): 30 s on 4 vCPUs (AMD EPYC).", "r²SCAN single point with band energies, 6 runs (11 atoms, 225 k-points): from 20 s (bands at 96 k-points) to 43 s (bands at 320 k-points) on 16 vCPUs, summing to 3.4 min.", "BoltzTraP2, band interpolation and Boltzmann transport, 4 runs (11 atoms, 7 bands): from 6 s (209 irreducible k-points) to 11 s (42 irreducible k-points) on 4 vCPUs (AMD EPYC), summing to 31 s.", "Together these used 58 vCPU-minutes."]}}